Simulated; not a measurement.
{"formula": "Sc2Si2O7", "space_group": "Fd-3m", "property": "point defect", "of": {"defect": "interstitial Sc"}, "method": {"name": "r²SCAN supercell at one k-point, searched from several starting structures in PBEsol, corrected for its size, and set against HSE06's band edges", "program": "VASP 6.6.1, with our DFT code for the band edges and the permittivity, and pydefect 0.10.1 for the correction", "known_error": "This sort of defect wasn't checked systematically, but donors' levels deeper than 0.1 eV were 0.4 eV from measured ones on average, and anion vacancies' 0.6 eV; formation energies were 0.5 eV off for Schottky and Frenkel pairs, nearly all in halides, and a like calculation of neutral oxygen vacancies was 0.8 eV off."}, "notes": ["Charges from +3 to −1 were calculated, in a supercell of 88 atoms whose images lie 9.3 Å apart. There, at one mean-value k-point, away from Γ, VASP relaxed twelve defect structures with PBEsol, and then, with r²SCAN, the best at each charge that the defect held. A relaxation stops, often at its first step in the second functional, once it is predicted to gain under 4 meV more in the first or 8 meV in the second, and that gain is counted. One that runs out of steps may have up to 50 meV left. The size correction (after Kumagai and Oba) uses a static permittivity of 23.", "Where Sc has a partly filled d or f shell, its levels are less sure, since r²SCAN misplaces such a shell.", "The remaining notes are on the crystal's structure and ground state.", "The measured crystal that matches it was made under high pressure, and may be only metastable at normal pressure.", "A real form can lie above another if it is made at high pressure or temperature. DFT can also misrank two forms, as r²SCAN puts rutile above anatase, and hcp Co above bcc.", "The gap in r²SCAN is typically 20 to 30% too narrow, by our tests."], "caution": "Some of these results are doubtful; see the notes after them.", "structure": {"origin_choice": 2, "cell": {"a": 9.286}, "sites": [["Sc", "16c", 0, 0, 0], ["Si", "16d", 0.5, 0.5, 0.5], ["O", "8a", 0.125, 0.125, 0.125], ["O", "48f", 0.4261, 0.125, 0.125]], "relaxed_in": "r²SCAN", "starting_structure": "a measured one from the Crystallography Open Database"}, "values": {"host_band_gap_eV": 5.67, "stable_charges": [3, 2, 1, 0], "further_charges_may_be_stable": true, "transition_levels": [{"charges": "+3/+2", "above_valence_band_eV": 3.78, "below_conduction_band_eV": 1.89}, {"charges": "+2/+1", "above_valence_band_eV": 4.01, "below_conduction_band_eV": 1.67}, {"charges": "+1/0", "above_valence_band_eV": null, "below_conduction_band_eV": null}], "formation_energy_with_fermi_level_at_valence_band_top_eV": {"+3": -4.1, "+2": -0.32, "+1": 3.69, "0": null}, "formation_energy_with_fermi_level_in_mid_gap_eV": 4.41, "growth_for_these_energies": {"favours_the_defect": "most", "chemical_potentials_from_elements_at_0_K_eV": {"Sc": -2.89}, "in_equilibrium_with": ["the phases into which the crystal would decompose, in its place", "elemental Si", "solid SiO₂ from the Materials Project", "solid Sc₂SiO₅ from the Materials Project"]}, "opposite_growth": {"chemical_potentials_from_elements_at_0_K_eV": {"Sc": -8.04}, "in_equilibrium_with": ["the phases into which the crystal would decompose, in its place", "O₂ gas at 1000 K and 1 bar", "solid SiO₂ from the Materials Project", "solid Sc₂SiO₅ from the Materials Project"], "adds_to_formation_energy_eV": 5.15}, "unpaired_electrons": {"+3": 0, "+2": 1, "+1": 2, "0": 1}, "capture_of_a_carrier": {"charge_before": 2, "captures": "hole", "zero_phonon_line_eV": 3.78, "relaxation_energy_eV": 0.68, "mean_phonon_energy_meV": 85, "huang_rhys_factor": 8.1, "classical_barrier_to_nonradiative_capture_eV": 3.51, "emission_peak_if_radiative_eV": 3.1, "emission_width_at_300_K_eV": 0.59}}, "ground_state": {"method": "r²SCAN", "program": "our DFT code", "energy_above_hull_meV_per_atom": 68, "magnetic_order": "none"}, "notes_on_the_results": {"notes": ["Aligned by the mean electrostatic potential, HSE06's valence-band top lies 0.78 eV below r²SCAN's, and its conduction-band bottom 0.55 eV above r²SCAN's, whose gap is 4.35 eV with the supercell's settings. Unless it is said below, a deep level stays put while those edges move, so its depth changes by that edge's shift.", "At a charge of +3, it has 7 O at 2.00 to 2.14 Å. At a charge of +2, with one unpaired electron and 72% of the atoms' spin on two Sc, it has 7 O at 2.02 to 2.18 Å. At a charge of +1, with two unpaired electrons and 86% of the atoms' spin on four Sc, it has 7 O at 2.02 to 2.21 Å. At a charge of 0, with one unpaired electron and 78% of the atoms' spin on four Sc, it has 7 O at 1.99 to 2.22 Å. At a charge of −1, it has 7 O at 1.97 to 2.21 Å.", "These energies put the crystal 37 meV per atom above its competing phases of other formulas, so it is taken as level with them, which narrows the chemical potentials' range or fixes them. From its element at 0 K, whatever else that would form, it costs 2.89 eV less.", "At a charge of +2 the defect can capture a hole from the valence-band top, which frees 3.78 eV. The atoms then move, by 1.0 amu^½ Å in mass-weighted distance, and give 0.68 eV to phonons, so the emission peaks at 3.10 eV. Of that relaxation, 0.38 eV is the correction for the cell's size, mostly for the ions' polarisation beyond it. The motion and its forces are only those within the cell. By the forces that set off that motion, the phonons' mean energy is 85 meV, and so the Huang–Rhys factor is 8.1. That makes the band 0.57 eV wide at half its height in the cold, and 0.59 eV at 300 K. The two states' parabolas cross 3.5 eV up, which is the classical barrier to capture without light. Any error in HSE06's gap passes into these energies. Stiff modes rule the phonons' mean energy, so the Huang–Rhys factor is a lower bound. The hole is taken from its band's edge, though by this method it first traps itself in this crystal, by 0.56 eV, which would lower the zero-phonon line by as much. In our tests in GaN, this method's emission peaks were 0.15 to 0.9 eV too low.", "At a charge of −1, but for the move of the conduction-band bottom to HSE06's, electrons are bound hardly more deeply than in the perfect crystal, if at all, and may lie on the host. So that charge isn't counted. Whether a charge more negative than 0 is stable isn't known, since that turns on an energy that this method can't give.", "These numbers aren't settled, and are only for information. With the Fermi level at the valence-band top, the formation energy came out at 8.65 eV at a charge of 0 and 13.84 eV at −1. Counted from the valence-band top, the runs put the level (+1/0) at 4.96 eV and the level (0/−1) at 5.19 eV.", "O₂ is taken as no richer than at 1000 K and 1 bar, and all else is at 0 K. With the Fermi level less than 1.37 eV above the valence-band top its energy is below zero, so it would form until it had pushed the Fermi level back.", "The energy at a charge of 0 and the levels beside it aren't settled, since they turn on whether one of its orbitals shifts with a band edge from r²SCAN to HSE06. The charge +2 is stable by only 0.11 eV, which is within this method's error, so it may not be stable at all. Each charge's spin was chosen at a k-point that splits degenerate levels, and in PBEsol unless another came close there, so a higher one may be the true one. Only its likeliest places were calculated, so a lower one may have been missed. Only the nearest neighbours are listed, so longer bonds may be left out. HSE06 often makes so wide a gap too narrow, by a few tenths of an eV or, in the widest, by over 2 eV, so levels may lie further from one edge or both than is given, and one just inside the true gap may be missed. The edges' error also passes into the formation energies of charged states, and of those with a shallow or localised carrier.", "The remaining notes are on the crystal's structure and ground state.", "The crystal lies 68 meV per atom above another structure of this formula, a measured one (COD 1528085) in space group C2/m."]}, "run_times": {"this_property": ["Our DFT code, r²SCAN single point (22 atoms, 4×4×4 k-mesh): 7 s on 4 vCPUs (AMD EPYC).", "Our DFT code, HSE06 single point with band energies (22 atoms, 3×3×3 k-mesh, bands at 3 k-points): 28 s on 16 vCPUs (AMD EPYC).", "Our DFT code, r²SCAN single point with band energies (22 atoms, 5×5×5 k-mesh, bands at 4 k-points): 4 s on 4 vCPUs (Intel Xeon 6975P-C).", "Our DFT code, r²SCAN DFPT Γ-point phonons, permittivity and Born charges with their ground state (22 atoms, 4×4×4 k-mesh, further k-points of its own for the field's response): 33 s on 16 vCPUs (AMD EPYC).", "pydefect, finite-size charge corrections, 17 runs: 2 to 3 s each on 4 vCPUs (AMD EPYC), summing to 36 s.", "Its runs, timed or not, include those on the perfect crystal, and any on an element, but not those behind its hull of competing phases."]}}